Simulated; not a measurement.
{"formula": "La2Zn4InAl3", "space_group": "P-4m2", "property": "electric field gradients and quadrupole couplings", "method": {"name": "r²SCAN", "program": "dft", "known_error": "In our tests on 74 crystals, 83 quadrupole couplings of various elements lay typically 10% from the measured ones, and within 25% four times in five, though small ones can be far off."}, "notes": ["The gradients are for atoms at rest. Vzz is the tensor's principal value of largest size. A coupling is the size of eQVzz/h, for the isotope's tabulated quadrupole moment Q (Stone, IAEA, INDC(NDS)-0833, 2021). A site's number counts its element's sites in the structure's order.", "Spin–orbit coupling is left out, which can move the gradients at and beside In. In our tests it moved some heavy elements' by next to nothing, and Bi's in Bi₂Se₃ by over half."], "caution": "Some of these results are doubtful; see the notes after them.", "values": {"sites": {"La": {"Vzz_1e21_V_per_m2": 5.59, "asymmetry": 0.13, "isotope": "139La", "quadrupole_coupling_size_MHz": 27.9, "highest_NQR_line_MHz": 5.96}, "Zn1": {"Vzz_1e21_V_per_m2": -4.17, "asymmetry": 0.0, "isotope": "67Zn", "quadrupole_coupling_size_MHz": 12.3, "highest_NQR_line_MHz": 3.69}, "Zn2": {"Vzz_1e21_V_per_m2": -4.02, "asymmetry": 0.0, "isotope": "67Zn", "quadrupole_coupling_size_MHz": 11.8, "highest_NQR_line_MHz": 3.55}, "Zn3": {"Vzz_1e21_V_per_m2": -0.69, "asymmetry": 0.78, "isotope": "67Zn", "quadrupole_coupling_size_MHz": 2.03, "highest_NQR_line_MHz": 0.557}, "In": {"Vzz_1e21_V_per_m2": -9.14, "asymmetry": 0.0, "isotope": "115In", "quadrupole_coupling_size_MHz": 171, "highest_NQR_line_MHz": 28.4}, "Al1": {"Vzz_1e21_V_per_m2": -2.06, "asymmetry": 0.0, "Vzz_axis": "along c", "isotope": "27Al", "quadrupole_coupling_size_MHz": 7.29, "highest_NQR_line_MHz": 2.19}, "Al2": {"Vzz_1e21_V_per_m2": 0.15, "asymmetry": 0.07, "Vzz_axis": "along c (towards a neighbouring Zn)", "isotope": "27Al", "quadrupole_coupling_size_MHz": 0.537, "highest_NQR_line_MHz": 0.161}}}, "structure": {"cell": {"a": 4.349, "c": 10.888}, "sites": [["La", "2g", 0, 0.5, 0.2393], ["Zn", "1a", 0, 0, 0], ["Zn", "1b", 0.5, 0.5, 0], ["Zn", "2g", 0, 0.5, 0.6455], ["In", "1c", 0.5, 0.5, 0.5], ["Al", "1d", 0, 0, 0.5], ["Al", "2g", 0, 0.5, 0.8744]], "relaxed_in": "r²SCAN", "starting_structure": "a calculated one from the Alexandria database"}, "ground_state": {"method": "r²SCAN", "program": "dft", "energy_above_hull_meV_per_atom": 29, "magnetic_order": "none"}, "notes_on_the_results": {"notes": ["By Löwdin's projections, Al1's p orbital along the axis of Vzz holds 1.02 electrons, and the two across it 0.77 each on average; Al2's p orbital along the axis of Vzz holds 1.00 electrons, and the two across it 0.99 each on average. These counts move charge from anions to cations, so they compare only between sites with like neighbours, and to about 0.03 electron. In our tests such counts followed large changes of a gradient, but not always those of about 10%.", "At La, Zn1, Zn2, Zn3 and In, a coarser mesh of k-points may change the gradient by up to a quarter, or by 0.04 × 10²¹ V/m² where it is small."]}, "run_times": {"this_property": ["r²SCAN single point with electric field gradients, 2 runs (10 atoms): 11 s (968 k-points) and 23 s (1,960 k-points) on 16 vCPUs (AMD EPYC).", "r²SCAN single point (10 atoms, 432 k-points): 29 s on 4 vCPUs (AMD EPYC).", "Together these used 11 vCPU-minutes."]}}